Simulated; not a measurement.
{"formula": "ZrSe2Cl12", "space_group": "Fdd2", "property": "band gap under pressure", "method": {"name": "r²SCAN+rVV10, from cells of slightly less and more volume with the shape and atoms relaxed, at 0 K", "program": "dft", "known_error": "In our tests of r²SCAN on nine mostly stiff crystals without moments, the gap's dE/d ln V was on average 1.0 eV from the measured one and its dE/dP 7 meV per GPa, though a soft crystal's error per GPa can be many times that."}, "notes": ["Its molecules, chains or layers are only weakly bound to one another, so the modulus, and any slope per GPa, is rough.", "The remaining notes are on the crystal's structure and ground state.", "In a crystal of molecules, the gap in r²SCAN+rVV10 was typically 35 to 45% narrower than by G₀W₀ in our tests."], "caution": "Some of these results are doubtful; see the notes after them.", "values": {"gap_slope_with_pressure_meV_per_GPa": 19.6, "gap_slope_with_log_volume_eV": -0.26, "least_direct_gap_slope_with_log_volume_eV": -0.24, "hydrostatic_bulk_modulus_GPa": 13.4}, "structure": {"cell": {"a": 11.595, "b": 12.659, "c": 21.571}, "sites": [["Zr", "8a", 0, 0, 0], ["Se", "16b", 0.0089, 0.2197, 0.5821], ["Cl", "16b", 0.1139, 0.1641, 0.5046], ["Cl", "16b", 0.118, 0.1593, 0.6569], ["Cl", "16b", 0.1187, 0.4065, 0.0801], ["Cl", "16b", 0.1215, 0.1609, 0.9998], ["Cl", "16b", 0.1208, 0.4175, 0.5819], ["Cl", "16b", 0.123, 0.1695, 0.1714]], "relaxed_in": "r²SCAN+rVV10", "starting_structure": "a measured one from the Crystallography Open Database"}, "ground_state": {"method": "r²SCAN+rVV10", "program": "dft", "energy_above_hull_meV_per_atom": 0, "band_gap_eV": 3.21, "magnetic_order": "none"}, "notes_on_the_results": {"notes": ["With 2% less and more volume (steps of 0.02 in ln V), and the shape and atoms relaxed, the pressure changes by +0.29 and −0.24 GPa, which is a bulk modulus of 13.4 GPa. Each 1% of volume changes a by 0.40%, b by 0.28% and c by 0.32%.", "The r²SCAN+rVV10 gap changes by +5 meV when squeezed and by −6 meV when stretched, so dE/d ln V is −0.26 eV and dE/dP is 19.6 meV per GPa.", "The least direct gap changes by +4 meV when squeezed and by −5 meV when stretched, so its dE/d ln V is −0.24 eV and its dE/dP is 17.6 meV per GPa.", "A slope of under 1 eV in the volume is within the method's error, so even its sign is unsure."]}, "run_times": {"this_property": ["r²SCAN+rVV10 relaxation in a fixed cell, 6 runs (30 atoms, 63 k-points): from 34 s (1 step) to 93 s (5 steps) on 16 vCPUs (Intel Xeon), summing to 6.2 min.", "r²SCAN+rVV10 single point with band energies, 3 runs (30 atoms, 16 k-points, bands at 19 k-points): 17 to 22 s each on 16 vCPUs, summing to 60 s.", "Together these used 1.9 vCPU-hours."]}}